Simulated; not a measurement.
{"material": "amorphous SiO₂/largely crystalline HfO₂ with an oxide layer of 50% Dy and 50% Zr, at 3.6×10¹⁴ cations/cm²", "family": "thinner and thicker dipole layers between amorphous silica and largely crystalline hafnia", "design": {"dopant": "Dy", "codopant": "Zr", "share": 50, "cations": 4}, "added_cations_1e14_per_cm2": {"Dy": 1.81, "Zr": 1.81}, "method": "Learned potentials made this structure. NEP89 quenched the two films, and PET-MAD relaxed them, and then, with every mass set to 25 u, melted the middle of the stack at 5000 K, held it at 3200 K for 4.5 ps, cooled it to 1400 K in 9 ps and then to 100 K, and relaxed it. r²SCAN in our DFT code at 500 eV (PAW, Γ point, dipole correction) then relaxed it for up to 12 steps, towards 0.12 eV/Å. Atoms tagged 0 stayed where the potentials put them, and those tagged 2 moved as one body. The undoped stacks' and crystalline oxides' values were calculated beforehand in our DFT code, with the same PAW files. A threshold shift is the vacuum step of a blank, which is the same stack with a layer of HfO₂, less this stack's. The learned potential is poor for open 4f shells, so it melted Y in place of Dy, and only the DFT relaxation tells the two apart. There Dy is trivalent, with its 4f electrons held in the core, so their levels are left out of the gap. The blank's layer has as many cations as this one. What HSE06 adds to the blank is taken from a blank with eight. No cell was tested for whether bonds still join the silica to the hafnia.", "check_against_measurements": "At this dose the method failed its check. With La, Al and Y, mean shifts from the blank were 0.165 V off, where predicting no shift gives 0.166, though the three came out in the measured order. From the stack with no layer, which wasn't the check's zero, they were 0.05 V off. The measured values were interpolated or scaled from other doses, and the other elements and quantities are unchecked at this one. Measured with Dy alone, in other stacks: about −0.25 V from a 1 nm cap, of which an unknown share reached the interface (Van Elshocht et al., Journal of Vacuum Science and Technology B 27, 209, 2009). No measured shift was compared for Zr.", "limits": "There is no silicon channel, gate metal or fixed charge, and the layer was put at the interface by hand. The potentials have no explicit long-range electrostatics. PET-MAD's energies favour large dipoles more than r²SCAN's do, so it probably exaggerates differences between layers. The slab's free faces can set its gap. The melt's height is fixed by an assumed volume for each oxide, which the added thickness mostly repeats.", "note": "This is one small glass. Its step scatters from glass to glass by 0.6 to 1.2 V, depending on the layer, so only the mean of many is a prediction. A state's shares are as our DFT code divides it among the atoms, and another division would give other shares.", "caution": "Some of these results are doubtful; see the notes after them.", "zero_of_the_shifts": "The blank only adds HfO₂ to HfO₂, which should shift nothing, yet its vacuum step lies 0.21 ± 0.05 V from that of the stack with no layer, for an unknown cause. So the zero of these shifts is unsure by about that much, and those from the blank were mostly more negative than the measured ones. This layer's mean shift is negative from the blank and positive from the stack with no layer, so the calculation doesn't show which way it moves a threshold.", "threshold_shift_of_all_cells_V": {"mean": -0.064, "standard_error": 0.065, "cells": 128, "mean_from_the_stack_with_no_layer": 0.15}, "r2SCAN": {"vacuum_step_hafnia_less_silica_eV": -2.554, "slab_gap_eV": 3.484, "highest_filled_state_shares": {"Si": 0.03, "O": 0.95, "Hf": 0.0, "Dy": 0.02, "Zr": 0.0}, "lowest_empty_state_shares": {"Si": 0.0, "O": 0.4, "Hf": 0.6, "Dy": 0.0, "Zr": 0.0}, "threshold_shift_V": 1.023, "largest_force_left_eV_per_angstrom": 0.593, "dopants": {"Dy": {"effective_coordination_number": 4.99, "oxygen_bond_angstrom": 2.255, "share_of_its_oxygens_on_Si": 0.64, "share_of_its_oxygens_on_Hf": 0.73}, "Zr": {"effective_coordination_number": 4.63, "oxygen_bond_angstrom": 2.02, "share_of_its_oxygens_on_Si": 0.5, "share_of_its_oxygens_on_Hf": 0.6}}, "Si_O_Si_bridges": 39, "oxygens_on_one_Si": 18, "O_O_bonds": 0}, "structure_from_the_learned_potentials": {"cell_angstrom": [10.5, 10.5, 28.0], "elements": "Si O O Si O O O O O O O O O O Si O O O O Si O Si O Si O O O Si O O Si O Si Si O O O O O Si O O Si Si Si Si Si O O O O O O Si Si O O O Si Si Si Si O O O O O O Si Si O O O O Hf O O Hf Hf O O Hf O O O O O Hf Hf O O Hf Hf O O Hf O O O O O Hf O O O Hf Hf Hf O O Hf O O O Hf O O O O O O O O Hf O Hf Hf Hf Hf O O O O O O O O Hf Hf Hf Hf O O O O O Dy Zr O O Zr O O Dy O", "tags": "10011111001101001000000010101101100110010001010000011001001111001111100122122122222111111222112121112121222112121222112211221121211122121222111111111111111", "positions_angstrom": [[5.828, 4.799, 9.773], [6.033, 1.217, 6.355], [3.886, 8.082, 8.671], [3.802, 2.986, 11.164], [1.463, 10.237, 11.878], [1.026, 6.173, 11.88], [10.275, 0.492, 9.809], [6.732, 3.461, 9.697], [4.447, 2.524, 8.082], [1.002, 2.716, 5.318], [2.882, 10.372, 14.309], [7.816, 7.166, 15.294], [8.086, 0.843, 8.041], [1.21, 7.691, 9.719], [3.244, 1.565, 8.612], [6.092, 9.52, 7.887], [4.667, 1.912, 11.956], [9.304, 9.105, 8.09], [6.905, 5.936, 6.084], [1.547, 9.244, 5.922], [5.449, 5.414, 8.334], [9.769, 4.477, 8.551], [0.288, 3.91, 7.451], [2.596, 6.413, 6.045], [6.822, 10.208, 12.634], [10.462, 9.365, 5.643], [7.993, 9.816, 10.234], [6.982, 0.121, 7.058], [7.411, 5.78, 13.124], [4.495, 4.304, 10.516], [2.14, 1.703, 5.933], [8.564, 4.261, 11.474], [7.97, 5.787, 11.603], [4.805, 9.402, 8.858], [7.857, 9.764, 5.989], [9.189, 3.153, 9.247], [2.89, 2.132, 10.074], [8.753, 5.523, 7.861], [1.642, 5.239, 5.447], [2.76, 1.145, 15.315], [5.622, 3.816, 6.183], [9.032, 7.354, 6.026], [8.516, 5.862, 6.297], [7.977, 0.11, 11.661], [4.952, 2.414, 6.531], [0.191, 0.627, 11.398], [9.152, 8.893, 6.455], [4.192, 6.049, 6.026], [2.104, 0.169, 5.381], [2.278, 7.878, 5.34], [9.487, 4.816, 5.436], [0.324, 2.149, 11.957], [9.496, 10.387, 12.284], [5.515, 5.344, 6.698], [2.284, 7.912, 8.422], [5.053, 9.562, 10.434], [2.138, 6.531, 7.6], [2.01, 1.713, 7.569], [8.955, 10.357, 9.054], [1.113, 6.628, 13.44], [0.246, 6.593, 10.518], [8.109, 3.082, 10.446], [3.814, 0.082, 8.449], [1.738, 9.137, 7.526], [0.17, 5.283, 9.609], [7.984, 1.698, 11.222], [6.693, 5.919, 10.59], [2.018, 2.406, 14.622], [7.379, 8.647, 15.738], [0.465, 4.179, 5.861], [3.65, 2.209, 5.584], [9.181, 6.824, 11.087], [7.42, 10.19, 22.615], [2.172, 3.179, 22.632], [7.935, 8.525, 18.679], [2.172, 10.183, 22.62], [4.615, 6.676, 22.682], [2.174, 8.268, 18.48], [6.044, 3.179, 21.141], [9.859, 3.182, 22.678], [7.419, 3.186, 22.609], [0.799, 10.184, 21.149], [9.861, 6.686, 22.672], [6.66, 1.443, 17.027], [2.334, 7.682, 13.598], [1.836, 0.949, 16.711], [6.287, 3.155, 18.948], [7.873, 1.421, 18.602], [7.485, 5.064, 18.54], [2.172, 6.686, 22.631], [4.616, 3.174, 22.676], [0.801, 3.185, 21.158], [2.054, 4.922, 18.514], [5.188, 6.555, 15.336], [10.185, 4.933, 20.863], [5.264, 2.975, 16.996], [2.208, 8.431, 20.669], [1.352, 10.212, 18.892], [6.483, 10.188, 18.947], [4.282, 1.356, 15.872], [7.456, 8.433, 20.664], [10.479, 10.251, 16.977], [10.183, 8.435, 20.857], [3.373, 3.442, 17.849], [2.211, 4.936, 20.676], [8.714, 8.434, 22.246], [3.464, 1.426, 22.254], [5.335, 10.3, 17.09], [5.833, 3.607, 15.2], [7.458, 4.941, 20.66], [2.468, 1.56, 18.562], [4.615, 10.176, 22.679], [1.043, 6.675, 19.122], [9.861, 10.184, 22.672], [8.711, 1.434, 22.243], [7.455, 1.434, 20.657], [3.918, 8.814, 17.468], [6.258, 6.725, 19.075], [10.184, 1.437, 20.859], [4.928, 1.427, 20.857], [6.513, 8.392, 17.193], [9.08, 10.183, 18.768], [4.933, 4.93, 20.866], [3.464, 8.426, 22.254], [9.49, 1.577, 17.084], [6.717, 5.346, 14.947], [8.711, 4.933, 22.246], [1.17, 9.381, 13.675], [6.046, 10.18, 21.146], [0.983, 3.122, 18.927], [8.77, 9.07, 16.518], [8.542, 4.685, 16.402], [2.208, 1.438, 20.669], [4.932, 8.427, 20.864], [10.441, 7.624, 14.045], [7.421, 6.685, 22.625], [3.31, 6.432, 18.121], [0.802, 6.684, 21.154], [6.05, 6.68, 21.151], [3.467, 4.927, 22.259], [9.938, 3.49, 17.26], [0.861, 8.343, 17.001], [6.313, 9.721, 15.244], [8.78, 3.412, 18.808], [4.253, 0.962, 18.358], [2.766, 3.743, 12.165], [4.757, 10.356, 12.351], [1.224, 3.447, 13.163], [0.756, 5.003, 17.005], [8.743, 6.719, 18.218], [5.023, 6.91, 17.25], [0.175, 10.344, 15.04], [0.887, 5.215, 14.221], [9.912, 6.751, 16.148], [5.97, 5.026, 17.224]]}, "structure_after_r2SCAN": {"cell_angstrom": [10.5, 10.5, 28.0], "elements": "Si O O Si O O O O O O O O O O Si O O O O Si O Si O Si O O O Si O O Si O Si Si O O O O O Si O O Si Si Si Si Si O O O O O O Si Si O O O Si Si Si Si O O O O O O Si Si O O O O Hf O O Hf Hf O O Hf O O O O O Hf Hf O O Hf Hf O O Hf O O O O O Hf O O O Hf Hf Hf O O Hf O O O Hf O O O O O O O O Hf O Hf Hf Hf Hf O O O O O O O O Hf Hf Hf Hf O O O O O Dy Zr O O Zr O O Dy O", "tags": "10011111001101001000000010101101100110010001010000011001001111001111100122122122222111111222112121112121222112121222112211221121211122121222111111111111111", "positions_angstrom": [[5.813, 4.832, 9.778], [6.033, 1.217, 6.355], [3.886, 8.082, 8.671], [3.736, 3.09, 11.134], [1.681, 10.629, 11.622], [0.911, 6.266, 11.846], [10.358, 0.607, 9.577], [6.708, 3.485, 9.878], [4.447, 2.524, 8.082], [1.002, 2.716, 5.318], [2.504, 10.868, 14.253], [7.304, 8.078, 14.845], [8.086, 0.843, 8.041], [1.204, 7.742, 9.692], [3.244, 1.565, 8.612], [6.092, 9.52, 7.887], [4.614, 2.018, 11.923], [9.304, 9.105, 8.09], [6.905, 5.936, 6.084], [1.547, 9.244, 5.922], [5.449, 5.414, 8.334], [9.769, 4.477, 8.551], [0.288, 3.91, 7.451], [2.596, 6.413, 6.045], [7.143, 10.173, 12.78], [10.462, 9.365, 5.643], [8.116, 9.955, 10.287], [6.982, 0.121, 7.058], [7.397, 6.192, 12.985], [4.458, 4.404, 10.505], [2.14, 1.703, 5.933], [8.61, 4.442, 11.518], [7.958, 5.98, 11.5], [4.805, 9.402, 8.858], [7.857, 9.764, 5.989], [9.12, 3.209, 9.276], [2.861, 2.216, 10.033], [8.753, 5.523, 7.861], [1.642, 5.239, 5.447], [2.272, 1.807, 14.95], [5.622, 3.816, 6.183], [9.032, 7.354, 6.026], [8.516, 5.862, 6.297], [8.194, 0.212, 11.722], [4.952, 2.414, 6.531], [0.383, 0.922, 11.084], [9.152, 8.893, 6.455], [4.192, 6.049, 6.026], [2.104, 0.169, 5.381], [2.278, 7.878, 5.34], [9.487, 4.816, 5.436], [0.277, 2.466, 11.507], [9.804, 10.567, 12.099], [5.515, 5.344, 6.698], [2.284, 7.912, 8.422], [5.119, 9.612, 10.441], [2.138, 6.531, 7.6], [2.01, 1.713, 7.569], [9.002, 10.398, 9.006], [0.922, 6.973, 13.375], [0.206, 6.675, 10.42], [8.133, 3.174, 10.559], [3.814, 0.082, 8.449], [1.738, 9.137, 7.526], [0.177, 5.281, 9.631], [8.022, 1.816, 11.406], [6.683, 6.006, 10.504], [1.399, 2.871, 14.147], [6.857, 9.588, 15.164], [0.465, 4.179, 5.861], [3.65, 2.209, 5.584], [9.15, 6.977, 10.909], [6.96, 11.146, 22.21], [1.712, 4.135, 22.227], [7.343, 9.499, 18.22], [1.712, 11.139, 22.215], [4.155, 7.632, 22.276], [1.678, 9.226, 18.1], [5.584, 4.135, 20.736], [9.399, 4.139, 22.273], [6.959, 4.142, 22.203], [0.339, 11.14, 20.743], [9.401, 7.642, 22.267], [6.166, 2.347, 16.622], [2.09, 8.097, 13.399], [1.36, 1.742, 16.371], [5.8, 4.1, 18.551], [7.398, 2.356, 18.168], [6.988, 6.011, 18.14], [1.712, 7.642, 22.226], [4.155, 4.13, 22.271], [0.341, 4.141, 20.752], [1.545, 5.885, 18.099], [4.762, 7.45, 14.901], [9.724, 5.89, 20.458], [4.716, 3.875, 16.644], [1.748, 9.387, 20.264], [0.856, 11.155, 18.56], [5.947, 11.12, 18.558], [3.763, 2.233, 15.468], [6.996, 9.389, 20.258], [9.969, 11.146, 16.502], [9.722, 9.391, 20.452], [2.838, 4.395, 17.421], [1.751, 5.892, 20.27], [8.254, 9.39, 21.84], [3.004, 2.382, 21.849], [4.797, 11.242, 16.666], [5.327, 4.461, 14.853], [6.998, 5.897, 20.254], [1.954, 2.495, 18.164], [4.155, 11.132, 22.274], [0.588, 7.624, 18.752], [9.401, 11.14, 22.266], [8.251, 2.39, 21.838], [6.995, 2.39, 20.252], [3.433, 9.78, 17.156], [5.74, 7.707, 18.647], [9.723, 2.393, 20.454], [4.468, 2.383, 20.452], [5.981, 9.378, 16.668], [8.542, 11.117, 18.327], [4.473, 5.886, 20.461], [3.004, 9.382, 21.849], [9.022, 2.509, 16.622], [6.298, 6.14, 14.649], [8.251, 5.89, 21.841], [0.962, 9.836, 13.378], [5.585, 11.136, 20.741], [0.491, 4.053, 18.505], [8.196, 10.064, 16.023], [8.012, 5.638, 16.023], [1.748, 2.395, 20.264], [4.471, 9.384, 20.458], [10.198, 8.014, 13.762], [6.961, 7.641, 22.22], [2.754, 7.372, 17.547], [0.342, 7.64, 20.749], [5.59, 7.636, 20.746], [3.007, 5.883, 21.854], [9.453, 4.434, 16.784], [0.293, 9.248, 16.708], [5.675, 10.607, 14.723], [8.295, 4.35, 18.337], [3.785, 2.006, 17.925], [2.658, 3.912, 12.026], [4.961, 10.506, 12.384], [0.915, 4.022, 12.632], [0.16, 6.02, 16.695], [8.201, 7.684, 17.847], [4.52, 7.852, 16.78], [-0.153, 10.871, 14.652], [0.734, 5.564, 14.136], [9.34, 7.736, 15.799], [5.471, 5.955, 16.842]]}, "notes_on_the_results": {"known_limit": "Where our DFT code holds a lanthanide's 4f shell in the core, it uses pslibrary's PAW files with an added f projector. That projector was set by agreement with VASP, so a repeat in VASP isn't wholly independent. "}, "run_times": ["melt and quench of 2 cells with the learned potential PET-MAD, 64 runs (155 atoms): 1,913 to 5,503 s each on 4 vCPUs (AMD EPYC, Intel Xeon).", "r²SCAN relaxation in our DFT code, 128 runs (155 atoms): 96 to 713 s each on 16 vCPUs (AMD EPYC, Intel Xeon).", "HSE06 single point in our DFT code, 4 runs (155 atoms): 552 to 812 s each on 16 vCPUs (AMD EPYC)."]}